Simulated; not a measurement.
{"formula": "KBiCrCl6", "space_group": "C2/c", "property": "orbital make-up of the electronic states", "method": {"name": "r²SCAN+U+rVV10 (U = 1 eV on Cr), with Löwdin's projections of the states", "program": "our DFT code", "known_error": "In our tests on eleven compounds of Cr to Ni, VASP's U, which acts on other orbitals than our DFT code's, gave the d states 1 to 9 points more of the valence edge, in one made the lowest empty state another band's, and moved the d states' centre up by up to 0.4 eV and the anion's p down by up to 0.6 in the five where those were compared, while another choice of orbitals often changes a share by 10 to 60% of itself."}, "notes": ["Our DFT code projects the states on free atoms' orbitals, made orthogonal by Löwdin's method, and our own script averages over energy, so counts and shares are approximate.", "A shell's centre is the mean energy of the middle 80% of its filled states, over all its element's atoms, and its marks are the means around their 10% and 90% points. Its count includes its share of the bonds, so a formally empty shell has one too.", "Energies are from the valence-band top, and states are counted down to −17 eV. A shell may have gaps between its marks, so its centre is a mean and needn't be a level. Weight in a distant band can pull a mark far out, and the centre too.", "The U lowers the filled states of the shell that it acts on and raises the empty ones, so these figures depend on its size.", "The shares of the highest filled and the lowest empty state are means over any states that are degenerate with them. Those within 0.3 eV can differ, since a flatter band nearby can outweigh that state.", "The rest of the states lies in shells that aren't named, such as most elements' outer s, or in no orbital, as between the atoms. Most metals' empty p shells aren't projected on, so their neighbours' counts and shares take in part of that weight.", "These states are calculated without spin–orbit coupling, which would split Bi 6p.", "The remaining notes are on the crystal's structure and ground state.", "In our tests on five chlorides and bromides, the gap in r²SCAN with a U was up to 1.5 eV too narrow.", "With spin–orbit coupling a gap in r²SCAN+U+rVV10 is usually too narrow, so it needn't be nearer the real one than the gap without.", "r²SCAN+U+rVV10 can choose the wrong magnetic order, or give one to a crystal that really has none.", "With a U, an order of the d orbitals can distort a crystal far more than it really does."], "caution": "The crystal's structure or ground state is in some doubt; see the notes after the results.", "structure": {"cell": {"a": 6.935, "b": 11.648, "c": 13.089, "beta": 92.31}, "sites": [["K", "4a", 0, 0, 0], ["Bi", "4e", 0, 0.3344, 0.25], ["Cr", "4e", 0, 0.671, 0.25], ["Cl", "8f", 0.1272, 0.4751, 0.8643], ["Cl", "8f", 0.1662, 0.184, 0.8549], ["Cl", "8f", 0.1829, 0.1874, 0.3713]], "relaxed_in": "r²SCAN+U+rVV10 (U = 1 eV on Cr)", "starting_structure": "a calculated one from the Alexandria database"}, "values": {"filled_shells": {"K 3p": {"electrons_per_atom": 6.0, "centre_eV": -13.32, "lower_mark_eV": -13.3, "upper_mark_eV": -13.3}, "Bi 6s": {"electrons_per_atom": 2.0, "centre_eV": -10.54, "lower_mark_eV": -14.5, "upper_mark_eV": -3.1}, "Bi 6p": {"electrons_per_atom": 1.8, "centre_eV": null, "lower_mark_eV": null, "upper_mark_eV": -4.1}, "Cr 3d": {"electrons_per_atom": 4.6, "centre_eV": -1.92, "lower_mark_eV": -4.5, "upper_mark_eV": -0.2}, "Cl 3p": {"electrons_per_atom": 5.5, "centre_eV": -3.62, "lower_mark_eV": -5.2, "upper_mark_eV": -2.5}}, "shares_within_0.3_eV_of_the_valence_band_top_percent": {"Cr 3d": 70, "Cl 3p": 25, "Bi 6p": 1, "the rest": 5}, "shares_within_0.3_eV_of_the_conduction_band_bottom_percent": {"Cr 3d": 69, "Cl 3p": 21, "Bi 6p": 4, "the rest": 7}, "shares_of_the_highest_filled_state_percent": {"Cr 3d": 69, "Cl 3p": 27, "the rest": 4}, "shares_of_the_lowest_empty_state_percent": {"Cr 3d": 68, "Cl 3p": 17, "Bi 6p": 7, "the rest": 8}, "other_spins_edge_below_the_valence_band_top_eV": 1.96, "other_spins_edge_above_the_conduction_band_bottom_eV": 0.92, "top_and_bottom_have_opposite_spins": false}, "ground_state": {"method": "r²SCAN+U+rVV10", "program": "our DFT code", "energy_above_hull_meV_per_atom": 46, "magnetic_order": "ferromagnetic", "kind_of_order_is_decided_in_this_method": false}, "notes_on_the_results": {"notes": ["Part of Bi 6p lies far down, among the s bands, which pull its lower mark down to −15.9 eV, and can pull its centre too, which comes out at −6.36 eV, so neither is given as a value.", "The highest energy at which K 3p holds most of the states is −13.25 eV, and the next band begins 2.10 eV above that.", "The remaining notes are on the crystal's structure and ground state.", "The crystal's relaxation began in space group P-31c with 18 atoms in the primitive cell, and didn't keep that symmetry.", "The magnetic order is undecided, since the lowest states are too close to rank with confidence.", "The gap depends on the order: in r²SCAN+U+rVV10 and on the same k-points, another state, with opposed spins and no net moment, has a gap that is 0.09 eV wider.", "The electrons with a U may settle in several states, and this is the lowest that a search found in this cell."]}, "run_times": {"this_property": ["Our DFT code, r²SCAN+U+rVV10 single point with density of states (18 atoms, 75 k-points, 500-point k-mesh for the density of states, spin-polarised): 71 s on 16 vCPUs (AMD EPYC)."]}}